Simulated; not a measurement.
{"formula": "SrScRh6B4", "space_group": "Pmmm", "property": "Bader charges", "method": {"name": "r²SCAN, with Bader's analysis of the density", "program": "our DFT code", "known_error": "In our tests on over 100 crystals, our DFT code's and VASP's mean charges of an element differed by 0.01 e in the median, and by about 0.3 e at most, in perchlorates, where our DFT code's match a calculation with all the electrons."}, "notes": ["A Bader charge is not an oxidation state: in a salt it's usually smaller, and in an alloy it also counts how the atoms share the space.", "Our own script averages the atoms' charges, and gives any maximum of the density on a bond between two like atoms of a non-metal or metalloid to those atoms.", "Electrons between the atoms, as in an electride, count as an atom's unless the density has a maximum there."], "caution": "The crystal's structure or ground state is in some doubt; see the notes after the results.", "values": {"mean_charges_e": {"Sr": 1.32, "Sc": 1.57, "Rh": -0.45, "B": -0.05}, "mean_basin_volumes_Å3": {"Sr": 15.7, "Sc": 11.4, "Rh": 16.4, "B": 7.6}}, "structure": {"cell": {"a": 2.912, "b": 5.571, "c": 9.621}, "sites": [["Sr", "1a", 0, 0, 0], ["Sc", "1g", 0, 0.5, 0.5], ["Rh", "1d", 0.5, 0, 0.5], ["Rh", "1f", 0.5, 0.5, 0], ["Rh", "4v", 0.5, 0.2582, 0.2617], ["B", "2q", 0, 0, 0.3321], ["B", "2r", 0, 0.5, 0.1665]], "relaxed_in": "r²SCAN", "starting_structure": "a calculated one, made by putting other elements into a structure from the Materials Project or the Crystallography Open Database and relaxing it with the learned potential PET-OMat"}, "ground_state": {"method": "r²SCAN", "program": "our DFT code", "energy_above_hull_meV_per_atom": 15, "magnetic_order": "ferromagnetic", "kind_of_order_is_decided_in_this_method": false}, "notes_on_the_results": {"notes": ["The remaining notes are on the crystal's structure and ground state.", "The magnetic order is undecided, since the lowest states are too close to rank with confidence. DFT often gives a metal weak moments that the real one lacks, so this one's may not be real."]}, "run_times": {"this_property": ["Our DFT code, r²SCAN single point with Bader charges (12 atoms, 560 k-points, spin-polarised): 50 s on 16 vCPUs (Intel Xeon)."]}}